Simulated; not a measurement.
{"formula": "NiRhZn4", "space_group": "C2/m", "property": "optical response and colour of a metal", "method": {"name": "r²SCAN", "program": "dft", "known_error": "In our tests on 21 metals, its reflectance near 633 nm missed the measured one by 4 percentage points in the median, but by 19 to 28 in copper, TiN and AuAl₂, and in an earlier test by 38 in VN."}, "notes": ["The spectrum is that of independent particles, without local fields or spin–orbit coupling. The free electrons' damping isn't calculated, but taken as 0.1 eV. The transitions between bands are smeared by 0.1 eV, and their lifetimes, which would smooth peaks and dips, are left out.", "A reflectance is a flat surface's at normal incidence, and the colour is that of its mirror reflection in daylight. They and ε are means over polarisations. The film is free-standing and has that mean ε, and the sunlight is AM1.5G. The sphere is far smaller than the wavelength, and a value for a range is a mean over photon energy. The dip is the lowest clear local minimum from 390 to 750 nm, and its place is only rough.", "The lowest plasmon is taken as the first energy at which ε₁ rises through zero with an ε₂ under 2, or under 5 if that zero is sharp. The strongest peak of energy loss can lie far higher. Over 8 eV ε₁ often grazes zero, so the plasmon can be many eV wide, and another zero could have counted. Its energy hasn't been tested against measurement."], "structure": {"cell": {"a": 8.483, "b": 3.5, "c": 5.51, "beta": 108.87}, "sites": [["Ni", "2a", 0, 0, 0], ["Rh", "2c", 0, 0, 0.5], ["Zn", "4i", 0.3374, 0, 0.1621], ["Zn", "4i", 0.3385, 0, 0.6763]], "relaxed_in": "r²SCAN", "starting_structure": "a calculated one from the Alexandria database"}, "values": {"unscreened_plasma_energy_of_free_electrons_eV": 6.19, "least_unscreened_plasma_energy_over_polarisations_eV": 4.56, "polarisation_of_plasmon_and_onset": "in the direction in which the crystal conducts best", "lowest_plasmon_eV": 14.56, "interband_onset_eV": null, "reflectance_percent": {"450 nm": 44, "550 nm": 55, "633 nm": 59, "650 nm": 60}, "permittivity_at_633_nm": {"ε1": -5.6, "ε2": 15}, "dip_in_reflectance": {"wavelength_nm": 420, "reflectance_percent": 43}, "interband_ε2": {"0.5 eV": 58, "0.75 eV": 34, "1 eV": 24, "1.25 eV": 19, "1.5 eV": 15, "2 eV": 14, "3 eV": 11, "5 eV": 8.0}, "plasmonic_quality_−ε1/ε2_at_633_nm": 0.38, "colour_CIELAB": {"L*": 79, "a*": 0, "b*": 10, "C*": 10}, "sunlight_absorbed_by_an_opaque_piece_percent": 36, "daylight_through_a_10_nm_film_percent": 32, "width_of_hyperbolic_range_eV": 0.0, "absorption_of_a_small_sphere_in_water_um2_per_um3": {"400 to 700 nm": 20, "700 to 1350 nm": 5.2}, "mean_interband_ε2_from_800_to_2500_nm": 27}, "ground_state": {"method": "r²SCAN", "program": "dft", "energy_above_hull_meV_per_atom": 72, "magnetic_order": "none"}, "notes_on_the_results": {"notes": ["The free electrons' plasma energy is 6.19 eV (7.1 nearly perpendicular to the bc plane, 6.6 along b and 4.6 at 7° from c). The plasmon is given for light polarised in the direction in which the crystal conducts best. With the transitions between bands, the lowest plasmon lies at 14.56 eV, where that polarisation's ε₁ rises through zero and ε₂, with the free electrons' part, is 1.2.", "Up to 8 eV, the mean ε₂ of the transitions between bands has a local peak of 14 at 3.3 eV. For light polarised in the direction in which the crystal conducts best, the ε₂ of the transitions between bands is already over 1 at 0.3 eV, the lowest energy that is looked at, so no onset is given. A clear window, in which it stays under 1 just above the plasmon, is looked for only where the plasmon lies under 5 eV.", "At 633 nm, by axis, ε is −8.9 + 12i along b, −8.2 + 15i perpendicular to the bc plane and 0.27 + 16i along c. Depending on the polarisation, the reflectance runs from 50 to 64%, a contrast of 14 points.", "The absorption of a small sphere of it in water has no strong, clear peak between 0.5 and 5 eV, but rises to 67 μm² per μm³ by 5 eV. The sphere's plasmon needs ε₁ near −3.5 and a small ε₂.", "From 1.48 eV to 4.15 eV, ε₁ is negative for one polarisation and positive for another. But to count as hyperbolic it has to be larger in size than ε₂ in both, and no such range is 0.05 eV wide. Within that stretch it comes nearest at 2.69 eV, where ε is −3.5 + 10i perpendicular to the bc plane and 3.8 + 11i along c."]}, "run_times": {"this_property": ["r²SCAN single point with independent-particle optics (6 atoms, 800 k-points, 400-point k-mesh for the optics, 79 bands, k·p interpolation between the k-points): 60 s on 4 vCPUs (AMD EPYC)."]}}